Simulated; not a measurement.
{"formula": "Ni2Ru3Rh6", "space_group": "P-1", "property": "plasma frequency and Fermi velocity", "method": {"name": "r²SCAN", "program": "The DFT code and BoltzTraP2 26.3.1", "known_error": "In our tests on 28 metals, its plasma frequencies missed the measured ones by 13% in the median and were mostly too high, most of all in the magnets Fe and FeSn, at 1.7 and 2.6 times the measured."}, "notes": ["These are the figures of the magnetic order that is given, and can change much with that order."], "caution": "Some of these results are doubtful; see the notes after them.", "structure": {"cell": {"a": 4.59, "b": 5.931, "c": 5.926, "alpha": 107.55, "beta": 105.12, "gamma": 97.27}, "sites": [["Ni", "2i", 0.3631, 0.271, 0.4502], ["Ru", "1a", 0, 0, 0], ["Ru", "2i", 0.4542, 0.0866, 0.8199], ["Rh", "2i", 0.0991, 0.8238, 0.3666], ["Rh", "2i", 0.1777, 0.6373, 0.7276], ["Rh", "2i", 0.2787, 0.4535, 0.0958]], "relaxed_in": "r²SCAN", "starting_structure": "a calculated one from the Alexandria database"}, "values": {"plasma_frequency_eV": null, "rms_fermi_velocity_1e5_m_per_s": null, "resistivity_times_mean_free_path_1e-16_ohm_m2": null}, "ground_state": {"method": "r²SCAN", "program": "dft", "energy_above_hull_meV_per_atom": 64, "magnetic_order": "antiferromagnetic", "kind_of_order_is_decided_in_this_method": false}, "notes_on_the_results": {"notes": ["The sums over the Fermi surface are at 300 K, without spin–orbit coupling. The plasma frequency is Drude's, unscreened. All electrons are taken to have one mean free path λ, which isn't calculated. Correlations that make electrons heavier are left out. The figures below failed a check, so they are only a guide, and aren't given as values.", "The plasma frequency is 3.43 eV at 28° from [110], 3.35 at 16° from [1−11] and 3.16 at 6° from [1−1−1], with a root mean square of 3.32. The root-mean-square velocity is 2.19 × 10⁵ m/s. On their own k-mesh, these sums have 1.15 states per eV and atom at the Fermi level.", "The resistivity times λ is 10.2 × 10⁻¹⁶ Ω m² at 19° from [110], 10.5 at 13° from [1−11] and 12.0 at 12° from [1−1−1], with a harmonic mean of 10.8.", "These figures aren't settled: between the two densest k-meshes that were used, the lowest, the middle and the highest plasma frequency differ by 0.23, 0.22 and 0.28 eV, and their root mean square by 7%.", "These figures fail our check of the slopes at some points, where the interpolated ones are about 11% too shallow.", "The remaining notes are on the crystal's structure and ground state.", "The magnetic order is undecided, since the lowest states are too close to rank with confidence. DFT often gives a metal weak moments that the real one lacks, so this one's may not be real."]}, "run_times": {"this_property": ["r²SCAN single point with band energies, 62 runs (22 atoms, 336 k-points, spin-polarised): from 96 s (bands at 206 k-points) to 8.9 min (bands at 205 k-points) on 16 vCPUs, summing to 4.7 h.", "BoltzTraP2, band interpolation and Boltzmann transport, 4 runs (22 atoms): from 6 s (38 bands, 132 irreducible k-points) to 55 s (40 bands, 2,908 irreducible k-points) on 4 vCPUs (AMD EPYC), summing to 78 s.", "BoltzTraP2, band interpolation and Boltzmann transport (22 atoms, 40 bands, 8,185 irreducible k-points): 3.0 min on 32 vCPUs (AMD EPYC).", "Together these used 77 vCPU-hours."]}}